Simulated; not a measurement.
{"formula": "In3PO4", "space_group": "P6_3", "property": "point defect", "of": {"defect": "Mn on In's site"}, "method": {"name": "r²SCAN supercell at one k-point, searched from several starting structures in PBEsol, corrected for its size, and set against HSE06's band edges", "program": "VASP 6.6.1, with our DFT code for the band edges and the permittivity, and pydefect 0.10.1 for the correction", "known_error": "Twenty-nine levels of Ti to Cu, nearly all in tetrahedral semiconductors, were 0.2 eV from measured ones on average, but both in gaps of over 3.5 eV were 0.8 too high; formation energies were 0.5 eV off for Schottky and Frenkel pairs, nearly all in halides, and a like calculation of neutral oxygen vacancies was 0.8 eV off."}, "notes": ["Charges from +4 to 0 were calculated, in a supercell of 48 atoms whose images lie 9.6 Å apart. There, at one mean-value k-point, away from Γ, VASP relaxed 30 defect structures with PBEsol, and then, with r²SCAN, the best at each charge that the defect held. A relaxation stops, often at its first step in the second functional, once it is predicted to gain under 4 meV more in the first or 8 meV in the second, and that gain is counted. One that runs out of steps may have up to 50 meV left. The size correction (after Kumagai and Oba) uses a static permittivity of 19.4 to 19.8 by axis.", "Only the nearest neighbours are listed, so longer bonds may be left out.", "The remaining notes are on the crystal's structure and ground state.", "The gap of an oxide of Zn, Cd, In or tetravalent Sn in r²SCAN is often half the real one."], "caution": "Some of these results are doubtful; see the notes after them.", "values": {"stable_charges": null, "transition_levels": null, "formation_energy_with_fermi_level_at_valence_band_top_eV": null, "formation_energy_with_fermi_level_in_mid_gap_eV": null}, "structure": {"cell": {"a": 8.324, "c": 4.835}, "sites": [["In", "6c", 0.0871, 0.351, 0], ["P", "2b", "1/3", "2/3", 0.5107], ["O", "2b", "1/3", "2/3", 0.1896], ["O", "6c", 0.1319, 0.5513, 0.6177]], "relaxed_in": "r²SCAN", "starting_structure": "a calculated one, made by putting other elements into a structure from the Materials Project or the Crystallography Open Database and relaxing it with the learned potential PET-OMat"}, "ground_state": {"method": "r²SCAN", "program": "our DFT code", "energy_above_hull_meV_per_atom": 51, "magnetic_order": "none"}, "notes_on_the_results": {"notes": ["The band edges are HSE06's, by our DFT code, 1.2 eV apart. Aligned by the mean electrostatic potential, HSE06's valence-band top lies 0.13 eV below r²SCAN's, and its conduction-band bottom 0.12 eV above r²SCAN's, whose gap is 0.93 eV with the supercell's settings. Unless it is said below, a deep level stays put while those edges move, so its depth changes by that edge's shift.", "The defect's levels aren't settled, since at a charge of +2 the whole cell rearranged. Started from the same rearrangement, the perfect supercell gains nothing that matters in PBEsol, so the rearrangement is the defect's own, and reaches too far for this cell.", "The study goes on without counting those runs of the defect, so none of the numbers below is settled. As the Fermi level rises through the gap, the defect's charge goes from +1 to 0. (+1/0) lies 0.55 eV above the valence-band top and 0.63 eV below the conduction-band bottom.", "At a charge of +1, with five unpaired electrons and 94% of the atoms' spin on one Mn, it has 3 O at 1.95 to 2.00 Å, where In had 3 O at 2.39 to 2.56 Å, and lies 1.7 Å off the site. At a charge of 0, with four unpaired electrons and 93% of the atoms' spin on one Mn, it has 3 O at 1.96 to 2.03 Å, where In had 3 O at 2.39 to 2.56 Å, and lies 1.6 Å off the site.", "Formation energy, not settled: 1.28 eV with the Fermi level in mid-gap (0.72 eV at the valence-band top and 1.28 eV at the conduction-band bottom), under the conditions of growth that favour the defect most, with chemical potentials, counted from the elements at 0 K, of −0.97 eV for Mn and 0.00 eV for In, in equilibrium with solid In₃(PO₄)₂ from the Materials Project and solid Mn₃(PO₄)₂ from the Materials Project. These energies put the crystal 51 meV per atom above its competing phases of other formulas, so it is taken as level with them, which narrows the chemical potentials' range or fixes them.", "At a charge of +1 the defect can capture an electron from the conduction-band bottom, which frees 0.63 eV. Its luminescence isn't settled, since its levels aren't, so these numbers are only for information. The atoms then move, by 5.7 amu^½ Å in mass-weighted distance, and give 0.47 eV to phonons, so the emission peaks at 0.16 eV. Of that relaxation, 0.18 eV is the correction for the cell's size, mostly for the ions' polarisation beyond it. The motion and its forces are only those within the cell. By the forces that set off that motion, the phonons' mean energy is 28 meV, and so the Huang–Rhys factor is 17. That makes the band 0.27 eV wide at half its height in the cold, and 0.38 eV at 300 K. The two states' parabolas cross 0.01 eV up, which is the classical barrier to capture without light. Any error in HSE06's gap passes into these energies.", "At a charge of +2 at least one starting structure didn't settle, or rearranged the whole cell, and is left out. Where Mn has a partly filled d or f shell, its levels are less sure, since r²SCAN misplaces such a shell. No run was made at a negative charge, since the search stops where PBEsol shows no level of the defect's own for more electrons, so such a state isn't ruled out.", "These further numbers aren't settled. Another state at a charge of +2 isn't counted, since the whole cell rearranged. If it is counted, then by r²SCAN's own states, at +4, +2, +1 and 0, the uncounted state at a charge of +2 misses being stable by 1.96 eV. A carrier in a wide orbital is counted from its band edge there, and moves with it from r²SCAN to HSE06. The energy of so spread a hole depends on the cell. At its one k-point, the perfect crystal's highest filled level lies 0.25 eV below the valence-band top."]}, "run_times": {"this_property": ["Our DFT code, r²SCAN single point (16 atoms, 45 k-points): 10 s on 4 vCPUs (Intel Xeon).", "Our DFT code, HSE06 single point with band energies (16 atoms, 96 k-points, bands at 4 k-points): 3.0 min on 16 vCPUs (AMD EPYC).", "Our DFT code, r²SCAN single point with band energies (16 atoms, 96 k-points, bands at 4 k-points): 21 s on 4 vCPUs (AMD EPYC).", "Our DFT code, r²SCAN DFPT Γ-point phonons, permittivity and Born charges with their ground state (16 atoms, 96 k-points, further k-points of its own for the field's response): 85 s on 16 vCPUs (AMD EPYC).", "pydefect, finite-size charge corrections, 30 runs: 1 to 4 s each on 4 vCPUs, summing to 66 s.", "Its runs, timed or not, include those on the perfect crystal, and any on an element, but not those behind its hull of competing phases."]}}